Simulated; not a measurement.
{"formula": "YCuW2O8", "space_group": "P-1", "property": "point defect", "of": {"defect": "interstitial H"}, "method": {"name": "HSE06 supercell at one k-point, with the atoms held where r²SCAN left them after a search in PBEsol, and corrected for its size", "program": "VASP 6.6.1, with our DFT code for the band gap and the permittivities, and pydefect 0.10.1 for the correction"}, "notes": ["Charges from +1 to −1 were calculated, in a supercell of 72 atoms whose images lie 10.0 Å apart. There, at one mean-value k-point, away from Γ, VASP relaxed twelve defect structures with PBEsol, and then, with r²SCAN, the best at each charge that the defect held. A relaxation stops, often at its first step in the second functional, once it is predicted to gain under 4 meV more in the first or 8 meV in the second, and that gain is counted. One that runs out of steps may have up to 50 meV left. The size correction (after Kumagai and Oba) uses a static permittivity of 12 to 23 by axis.", "Only its likeliest places were calculated, so a lower one may have been missed. Only the nearest neighbours are listed, so longer bonds may be left out.", "The remaining notes are on the crystal's structure and ground state.", "A real form can lie above another if it is made at high pressure or temperature. DFT can also misrank two forms, as r²SCAN puts rutile above anatase, and hcp Co above bcc.", "r²SCAN binds monovalent Cu in oxides too weakly against divalent Cu and the metal, by about 0.1 eV for each Cu atom in our test against measurement. So it makes Cu₂O unstable against CuO and Cu, though the real one is stable.", "r²SCAN puts Cu's and Ag's filled d levels too high, so such a compound's gap is typically 0.8 to 1.5 eV too narrow, and can close."], "values": {"host_band_gap_eV": 2.36, "stable_charges": [1, 0, -1], "transition_levels": [{"charges": "+1/0", "above_valence_band_eV": 1.32, "below_conduction_band_eV": 1.04}, {"charges": "0/-1", "above_valence_band_eV": 1.89, "below_conduction_band_eV": 0.47}]}, "structure": {"cell": {"a": 4.999, "b": 6.013, "c": 6.038, "alpha": 109.62, "beta": 91.91, "gamma": 113.13}, "sites": [["Y", "1a", 0, 0, 0], ["Cu", "1f", 0.5, 0, 0.5], ["W", "2i", 0.2439, 0.4799, 0.6714], ["O", "2i", 0.007, 0.255, 0.7868], ["O", "2i", 0.0323, 0.6935, 0.6685], ["O", "2i", 0.457, 0.2958, 0.5242], ["O", "2i", 0.4906, 0.2662, 0.0717]], "relaxed_in": "r²SCAN", "starting_structure": "a calculated one from the Materials Project"}, "ground_state": {"method": "r²SCAN", "program": "our DFT code", "energy_above_hull_meV_per_atom": 21, "magnetic_order": "none"}, "notes_on_the_results": {"notes": ["VASP then ran HSE06 on three of the defect's structures and on the perfect cell, with the atoms held. Those are the states that were stable in r²SCAN or might become so, and the hybrid hasn't tested any other charge. The valence-band top is the perfect cell's highest level, moved by r²SCAN's step from its k-point to the true top, and the gap of 2.4 eV is HSE06's by our DFT code. These values leave out spin–orbit coupling, which narrows the ground state's gap by 0.03 eV.", "As the Fermi level rises through the gap, the defect's charge goes from +1 to 0, then −1. (+1/0) lies 1.32 eV above the valence-band top and 1.04 eV below the conduction-band bottom. (0/−1) lies 1.89 eV above the valence-band top and 0.47 eV below the conduction-band bottom.", "Counting from the valence-band top, the study from r²SCAN's energies, in the same gap, has (+1/0) at 1.54 eV; (0/−1) at 1.70 eV.", "At a charge of +1, it has 1 O at 0.98 Å. At a charge of 0, with one unpaired electron and 80% of the atoms' spin on one W, it has 1 O at 0.98 Å. At a charge of −1, it has 1 W at 1.71 Å and 1 Y at 2.34 Å, and one O atom has moved 0.8 Å away from it.", "The remaining notes are on the crystal's structure and ground state.", "Another structure of this formula, a measured one (COD 2002699) in space group P2/c, lies 6 meV per atom below the crystal."], "on_the_method": {"known_error": "This sort of defect wasn't checked systematically, but donors' levels deeper than 0.1 eV were 0.3 eV from measured ones on average, and anion vacancies' 0.5 eV."}}, "run_times": {"this_property": ["Our DFT code, r²SCAN single point (12 atoms, 64 k-points): 11 s on 4 vCPUs (Intel Xeon).", "Our DFT code, HSE06 single point with band energies (12 atoms, 120 k-points, bands at 4 k-points): 2.4 min on 16 vCPUs (Intel Xeon).", "Our DFT code, r²SCAN single point with band energies (12 atoms, 150 k-points, bands at 4 k-points): 19 s on 4 vCPUs (Intel Xeon).", "Our DFT code, r²SCAN DFPT Γ-point phonons, permittivity and Born charges with their ground state (12 atoms, 120 k-points, further k-points of its own for the field's response): 53 s on 16 vCPUs (AMD EPYC).", "pydefect, finite-size charge corrections, 14 runs: 1 to 4 s each on 4 vCPUs, summing to 35 s.", "Its runs, timed or not, include those on the perfect crystal, and the semilocal search for the defect's structures."]}}